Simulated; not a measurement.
{"formula": "CsMo2O3(PO4)2", "space_group": "P2_1/c", "property": "magnetic ordering temperature, exchange couplings and magnons", "method": {"name": "r²SCAN+U (U = 2.7 eV on Mo) fit to collinear orders' energies, with a classical Monte Carlo", "program": "The DFT code and UppASD 6.0.2", "known_error": "On oxides and fluorides with a U it was mostly too low, and came within a quarter of the measured ordering temperature for 7 of 9 in our first test but only 1 of 11 in a second, where it gave 0.1 to 2 times the measured one, and it was far too high for a ferromagnetic iodide."}, "notes": ["The couplings are from the energies of collinear orders, with the relaxed crystal held. 14 runs were made, in cells of up to 128 atoms. The k-meshes have 9 to 12 points.", "The Curie–Weiss temperature is much rougher than an ordering temperature, and can have the wrong sign where couplings compete.", "A coupling's neighbours are the number of such pairs that an atom of its first site has, on average.", "With the same couplings, quantum spins S would have mean-field and Curie–Weiss temperatures (S + 1)/S times as large as these classical ones.", "With a U the couplings and magnons may still be too strong. Classical spins order too low, which can hide that in the temperature.", "An element's sites are numbered as they come in the structure.", "The remaining notes are on the crystal's structure and ground state.", "The gap in r²SCAN+U may be too narrow, but a U on Mo or W can also open a gap in a crystal that is really a metal.", "r²SCAN+U can choose the wrong magnetic order, or give one to a crystal that really has none.", "A U can give moments to a compound with one d electron that really has none, as it does the metal SrVO₃, and VO₂, whose ions really pair."], "caution": "Some of these results are doubtful; see the notes after them.", "values": {"neel_temperature_K": 2.8, "mean_field_temperature_K": 16, "curie_weiss_temperature_K": -17, "model_keeps_the_order": true, "magnon_bandwidth_meV": 6.9, "fastest_magnon_speed_km_per_s": 3.5, "mean_spins_with_what_they_induce_μB": {"Mo2": 1.0}, "chief_couplings": [{"pair": "Mo2–Mo2", "distance_Å": 5.26, "neighbours": 1, "spins": "opposed", "J_meV": -3.24}, {"pair": "Mo2–Mo2", "distance_Å": 5.47, "neighbours": 1, "spins": "opposed", "J_meV": 0.04}, {"pair": "Mo2–Mo2", "distance_Å": 5.79, "neighbours": 2, "spins": "opposed", "J_meV": -0.53}, {"pair": "Mo2–Mo2", "distance_Å": 6.22, "neighbours": 2, "spins": "parallel", "J_meV": -0.05}, {"pair": "Mo2–Mo2", "distance_Å": 9.27, "neighbours": 2, "spins": "parallel", "J_meV": 0.0}]}, "structure": {"cell": {"a": 10.187, "b": 8.762, "c": 11.586, "beta": 104.15}, "sites": [["Cs", "4e", 0.0933, 0.232, 0.0726], ["Mo", "4e", 0.1977, 0.728, 0.2249], ["Mo", "4e", 0.382, 0.2424, 0.8867], ["P", "4e", 0.2954, 0.5844, 0.9888], ["P", "4e", 0.4781, 0.0788, 0.1655], ["O", "4e", 0.0504, 0.6381, 0.2258], ["O", "4e", 0.1594, 0.6138, 0.6381], ["O", "4e", 0.2086, 0.6718, 0.8797], ["O", "4e", 0.2174, 0.5972, 0.0874], ["O", "4e", 0.2346, 0.1566, 0.8214], ["O", "4e", 0.2948, 0.0855, 0.4602], ["O", "4e", 0.384, 0.6606, 0.2991], ["O", "4e", 0.3891, 0.1199, 0.25], ["O", "4e", 0.403, 0.124, 0.0401], ["O", "4e", 0.4347, 0.6525, 0.026], ["O", "4e", 0.4997, 0.5941, 0.6745]], "relaxed_in": "r²SCAN+U (U = 2.7 eV on Mo)", "starting_structure": "a measured one from the Crystallography Open Database"}, "ground_state": {"method": "r²SCAN+U", "program": "dft", "energy_above_hull_meV_per_atom": 0, "magnetic_order": "antiferromagnetic"}, "notes_on_the_results": {"notes": ["They are fitted to E = −Σ J e·e over pairs of unit vectors, so a positive J favours parallel spins. There are 7 couplings, out to 9.3 Å, which take in those of longer bonds. Of the couplings, 2 are too small to tell from none, and taken as none. The fit misses the energies by 0.00 meV per spin, where those energies span 4.3 meV per spin.", "All of one atom's couplings add up to: Mo2 +4.15 meV. In such a sum each counts as positive where it favours this order. In the model, parallel spins lie 4.3 meV per spin above this order, with the structure held.", "In the model this order is stable against every small turn, so no spiral, canting or other order lies lower.", "In one direction its order has next to no stiffness, since its layers or chains are hardly coupled or since couplings cancel, and a lone layer or chain of such spins never quite orders. So the Monte Carlo's figure is only an estimate: the temperature at which the order spreads across the finite sample that was simulated, or across one of its layers. Whether and where the real crystal orders would depend on its anisotropy and on quantum fluctuations, which are left out.", "The magnons are from linear spin-wave theory without anisotropy. The long waves' speed in the slowest direction couldn't be settled."]}, "run_times": {"this_property": ["r²SCAN+U single point, 14 runs (spin-polarised): from 20 s (64 atoms, 12 k-points) to 80 s (128 atoms, 9 k-points) on 16 vCPUs (AMD EPYC), summing to 12 min.", "UppASD, classical Heisenberg Monte Carlo temperature scan with the model's ground state and spin waves (4 spins and 16 couplings per cell, supercells of some thousands of spins): 23 s on 16 vCPUs (Intel Xeon).", "Together these used 3.3 vCPU-hours."]}}